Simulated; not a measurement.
{"formula": "LaAg3Al2", "space_group": "P6/mmm", "property": "optical response and colour of a metal", "method": {"name": "r²SCAN", "program": "dft", "known_error": "In our tests on 21 metals, its reflectance near 633 nm missed the measured one by 4 percentage points in the median, but by 19 to 28 in copper, TiN and AuAl₂, and in an earlier test by 38 in VN."}, "notes": ["The spectrum is that of independent particles, without local fields or spin–orbit coupling. The free electrons' damping isn't calculated, but taken as 0.1 eV. The transitions between bands are smeared by 0.1 eV, and their lifetimes, which would smooth peaks and dips, are left out.", "A reflectance is a flat surface's at normal incidence, and the colour is that of its mirror reflection in daylight. They and ε are means over polarisations. The film is free-standing and has that mean ε, and the sunlight is AM1.5G. The sphere is far smaller than the wavelength, and a value for a range is a mean over photon energy. The dip is the lowest clear local minimum from 390 to 750 nm, and its place is only rough.", "r²SCAN puts the filled d bands of Ag too high, so any transitions from them begin too low, in a true metal by some tenths of an eV. r²SCAN misplaces the f levels of La, so the transitions from or to them are unreliable.", "The lowest plasmon is taken as the first energy at which ε₁ rises through zero with an ε₂ under 2, or under 5 if that zero is sharp. The strongest peak of energy loss can lie far higher. Over 8 eV ε₁ often grazes zero, so the plasmon can be many eV wide, and another zero could have counted. Its energy hasn't been tested against measurement.", "The remaining notes are on the crystal's structure and ground state.", "A real form can lie above another if it is made at high pressure or temperature. DFT can also misrank two forms, as r²SCAN puts rutile above anatase, and hcp Co above bcc."], "structure": {"cell": {"a": 5.754, "c": 4.239}, "sites": [["La", "1a", 0, 0, 0], ["Ag", "3g", 0.5, 0, 0.5], ["Al", "2c", "1/3", "2/3", 0]], "relaxed_in": "r²SCAN", "starting_structure": "a calculated one from the Materials Project"}, "values": {"unscreened_plasma_energy_of_free_electrons_eV": 4.49, "least_unscreened_plasma_energy_over_polarisations_eV": 4.04, "polarisation_of_plasmon_and_onset": "along c", "lowest_plasmon_eV": 10.47, "interband_onset_eV": null, "reflectance_percent": {"450 nm": 43, "550 nm": 58, "633 nm": 60, "650 nm": 59}, "permittivity_at_633_nm": {"ε1": -6.2, "ε2": 18}, "dip_in_reflectance": {"wavelength_nm": 460, "reflectance_percent": 42}, "interband_ε2": {"0.5 eV": 96, "0.75 eV": 34, "1 eV": 26, "1.25 eV": 18, "1.5 eV": 18, "2 eV": 17, "3 eV": 11, "5 eV": 7.2}, "plasmonic_quality_−ε1/ε2_at_633_nm": 0.35, "colour_CIELAB": {"L*": 80, "a*": -2, "b*": 14, "C*": 14}, "sunlight_absorbed_by_an_opaque_piece_percent": 39, "daylight_through_a_10_nm_film_percent": 32, "width_of_hyperbolic_range_eV": 0.0, "absorption_of_a_small_sphere_in_water_um2_per_um3": {"400 to 700 nm": 22, "700 to 1350 nm": 6.3}, "mean_interband_ε2_from_800_to_2500_nm": 31}, "ground_state": {"method": "r²SCAN", "program": "dft", "energy_above_hull_meV_per_atom": 85, "magnetic_order": "none"}, "notes_on_the_results": {"notes": ["The free electrons' plasma energy is 4.49 eV (4.0 across c and 5.3 along c). The plasmon is given for light polarised along c, where the crystal conducts best. That polarisation's ε₁ first rises through zero at 3.22 eV, but with an ε₂ of 7.5 that is too damped to count as a plasmon. The lowest zero that is sharp, or has little loss, is the plasmon at 10.47 eV.", "Up to 8 eV, the mean ε₂ of the transitions between bands has a local peak of 12 at 3.1 eV. For light polarised along c, the ε₂ of the transitions between bands is already over 1 at 0.3 eV, the lowest energy that is looked at, so no onset is given. A clear window, in which it stays under 1 just above the plasmon, is looked for only where the plasmon lies under 5 eV.", "Between 0.5 and 5 eV, a small sphere of it in water absorbs with its most prominent peak at 3.64 eV, where its cross-section for each volume is 46 μm² per μm³ and ε is −1.4 + 7.1i for the polarisation that absorbs most. By 5 eV that cross-section has risen further, to 70. The sphere's plasmon needs ε₁ near −3.5 and a small ε₂.", "From 2.64 eV to 3.08 eV, ε₁ is negative for one polarisation and positive for another, and that is the widest of several such stretches. But to count as hyperbolic it has to be larger in size than ε₂ in both, and no such range is 0.05 eV wide. Within that stretch it comes nearest at 2.96 eV, where ε is 1.7 + 12i across c and −1.4 + 7.7i along c.", "The remaining notes are on the crystal's structure and ground state.", "The crystal lies 85 meV per atom above another structure of this formula, one from the Materials Project in space group Cmmm."]}, "run_times": {"this_property": ["r²SCAN single point with independent-particle optics (6 atoms, 640 k-points, 48 empty bands): 11 min on 4 vCPUs (AMD EPYC)."]}}